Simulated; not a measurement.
{"property": "the formation energy and dipole of a step, from a vicinal face", "crystal": "MoSi₂, in the C11b structure", "terrace": "(110)", "step": "the step along [3-31]", "vicinal_face": "(3 2 -3)", "PBEsol_sizes_ang": {"terraces' width": 5.64, "step's period": 7.82, "step's height": 2.26}, "series": ["The step along [3-31] on MoSi₂(110), by the terraces' width", "The step along [3-31] between (110) terraces, on the (3 2 -3) faces of C11b crystals, by the crystal"], "method": "Plane-wave PAW DFT in VASP 6.6.1, in r²SCAN+rVV10, PBEsol, RPBE and LDA, with the datasets Si and Mo_pv (made for PBE), a cutoff of 400 eV and 0.3 eV of first-order Methfessel–Paxton smearing, from which the energies are extrapolated to none. In rVV10, b is 11.95. PBEsol relaxed the atoms, keeping their symmetry, until no force passed 0.005 eV/Å, with rough real-space projectors and 16 k-points in the whole zone. Each method's energy is a single point on that structure, stretched to the method's own bulk lattice, on 83 k-points in PBEsol and as dense a mesh in the others. Each slab's energy includes a small correction for the truncation of its Ewald sum. The runs have no spin. There is no spin–orbit, zero-point or thermal term. No reconstruction was tried, though some real faces and edges have one.", "definitions": "A vicinal face is a regular staircase of terraces and steps, each one layer high. The step's energy is the face's energy less that of its terraces, for each period or length of step, so it includes the steps' interaction at this spacing. The terraces' part is read from a straight line through the energies of relaxed flat slabs of 4 to 12 layers, whose single points have 625 k-points, at as many Mo atoms for the area projected on the terrace. That fit, and the mean that gives the terrace's work function, weight the thicker slabs more. No edge with partly filled rows or swapped atoms was tried. The dipole is the fall in the work function from the flat terrace's, times the face's area for each period of step and the vacuum's permittivity, and is positive with its positive end outward. Each slab was cut from the bulk crystal with a centre of inversion, so that its two faces are alike, and no atom is held. Lengths are in Å, and atoms are listed from the outermost in. Neighbours are those within 3.13 Å as cut. An atom's move and the mean change in its distances to them are from the slab as cut. Its d centre is the mean energy of its filled d states, relative to the Fermi level.", "known_errors": "This method missed our check against 13 measured step energies, some of which are free energies at high temperature. r²SCAN+rVV10's median error was 17% (PBEsol 11%, LDA 14%, RPBE 41%), within our mark of 20%, but only 61% of clearly different pairs came in the right order, where we asked for 80%. Its eight values on Cu, Ag, Pt and Pb were all within 20%, and two on TiN(100) within 31%. On Nb(110) it was five times the measured value, whose surface probably held oxygen. Its dipoles were 28% under the measured one on Cu(111), and 76% under on Pt(111). In PBEsol tests, steps' energies on Cu(111), Cu(100), Ru(0001), Mo(110) and Ir(111) stayed within ±1.5% in slabs 16 to 24 Å thick. Al's were up to 17% higher at 18 Å than at 24 Å with a denser k-mesh and wider smearing, and their dipoles were up to 3.5 times as large, or of the other sign. From 24 to 36 Å, four of Al's then stayed within ±3%, though their dipoles still moved by 10 to 28%. One on Ir(110) varied by ±9% from 18 to 30 Å, one on Pb(100) by ±10% from 18 to 24 Å, and one on Pb(111) by ±13% from 18 to 36 Å. On wide terraces of Cu and Ag, a k-mesh 1.7 times as dense each way moved them by 1 to 3%. Relaxing in each method moved those on Cu, Ru, Mo and TiN(100) by at most 0.5%. None of 13 steps found a lower structure when shaken in a cell twice as long.", "step_energy_meV_per_period": {"r²SCAN+rVV10": 1202, "PBEsol": 1219, "RPBE": 947, "LDA": 1243}, "step_energy_meV_per_ang": {"r²SCAN+rVV10": 153.6, "PBEsol": 156.0, "RPBE": 119.8, "LDA": 159.5}, "agreement": "The methods agree on its sign, and their range is 26% of their mean.", "changes_in_PBEsol's_energy_per_period_in_numerical_checks": {"a slab about 13 Å thick in place of 18": "+24 meV (2%)", "a k-mesh about 1.25 times as coarse each way": "+0 meV (0%)", "the two flat slabs of the nearest thicknesses in place of the line through all": "-7 meV (1%)"}, "trial_with_spin": "In r²SCAN+rVV10, on the relaxation's k-mesh and begun with 1 μB on each transition-metal atom, the thinner slab kept no moment over 0.05 μB.", "vicinal_face's_surface_energy_J_per_m2": {"r²SCAN+rVV10": 2.793, "PBEsol": 2.68, "RPBE": 2.187, "LDA": 2.747}, "vicinal_face's_work_function_eV": {"r²SCAN+rVV10": 4.27, "PBEsol": 4.28, "RPBE": 4.09, "LDA": 4.47}, "step_dipole_debye_per_period": {"r²SCAN+rVV10": -0.121, "PBEsol": -0.047, "RPBE": -0.082, "LDA": -0.048}, "change_in_PBEsol's_dipole_on_the_thinner_slab": "+0.007 debye (16%)", "in_PBEsol": {"missing_neighbours_per_period_beyond_the_terraces'": 6.0, "fall_in_the_step's_energy_by_relaxation_meV_per_period": 257, "slab": {"face": "(3 2 -3)", "atoms": {"Mo": 20, "Si": 40}, "thickness_in_the_terrace's_layers": 8.0, "cell_ang": [[7.818, 0.0, 0.0], [1.951, 6.078, 0.0], [0.0, 0.0, 27.9]], "upper_face's_atoms_that_lack_neighbours": ["Si at 5.32 1.60 21.90; 6 neighbours; moved by +0.11 -0.08 -0.01; bonds -0.5%", "Mo at 7.83 1.67 21.78; 6 neighbours; moved by +0.01 -0.01 -0.13; bonds -3.4%; d centre -2.20 eV", "Si at 2.57 1.69 21.75; 6 neighbours; moved by -0.04 +0.01 -0.16; bonds -1.4%", "Si at 8.44 5.70 21.05; 8 neighbours; moved by -0.02 +0.04 -0.03; bonds -1.0%", "Si at 3.25 5.69 21.01; 8 neighbours; moved by +0.00 +0.02 -0.06; bonds -1.2%", "Mo at 5.84 5.71 20.97; 8 neighbours; moved by -0.02 +0.05 -0.10; bonds -1.5%; d centre -2.46 eV", "Si at 7.15 3.56 20.36; 9 neighbours; moved by -0.01 -0.01 +0.12; bonds +0.5%", "Si at 4.54 3.59 20.35; 9 neighbours; moved by -0.01 +0.02 +0.11; bonds +0.9%", "Mo at 1.96 3.58 20.21; 9 neighbours; moved by +0.01 +0.01 -0.03; bonds -0.5%; d centre -2.60 eV"]}}, "terrace's_surface_energy_J_per_m2": {"r²SCAN+rVV10": 2.573, "PBEsol": 2.443, "RPBE": 2.019, "LDA": 2.504}, "terrace's_work_function_eV": {"r²SCAN+rVV10": 4.18, "PBEsol": 4.24, "RPBE": 4.02, "LDA": 4.43}, "bulk_lattices_ang": {"r²SCAN+rVV10": {"a": 3.199, "c": 7.813}, "PBEsol": {"a": 3.191, "c": 7.822}, "RPBE": {"a": 3.229, "c": 7.898}, "LDA": {"a": 3.18, "c": 7.794}}, "run_times": ["r²SCAN+rVV10 fit of a bulk lattice, in VASP (3 atoms): 1,175 s on 16 vCPUs (AMD EPYC).", "PBEsol fit of a bulk lattice, in VASP (3 atoms): 464 s on 16 vCPUs (AMD EPYC).", "RPBE fit of a bulk lattice, in VASP (3 atoms): 415 s on 16 vCPUs (AMD EPYC).", "LDA fit of a bulk lattice, in VASP (3 atoms): 745 s on 16 vCPUs (AMD EPYC).", "PBEsol relaxation of a slab, in VASP, 4 runs (33 to 60 atoms): 301 to 4,768 s each on 32 vCPUs (AMD EPYC, Intel Xeon).", "r²SCAN+rVV10 single point of a slab, in VASP, 5 runs (33 to 60 atoms): 394 to 8,901 s each on 32 vCPUs (AMD EPYC, Intel Xeon).", "PBEsol relaxation of a slab, in VASP, 7 runs (12 to 30 atoms): 307 to 1,913 s each on 16 vCPUs (AMD EPYC, Intel Xeon).", "r²SCAN+rVV10 single point of a slab, in VASP, 7 runs (12 to 30 atoms): 735 to 4,265 s each on 16 vCPUs (AMD EPYC, Intel Xeon).", "PBEsol single point of a slab, in VASP, 5 runs (33 to 60 atoms): 689 to 1,706 s each on 32 vCPUs (AMD EPYC).", "PBEsol single point of a slab, in VASP, 7 runs (12 to 30 atoms): 276 to 1,912 s each on 16 vCPUs (AMD EPYC).", "RPBE single point of a slab, in VASP, 3 runs (33 to 60 atoms): 875 to 1,931 s each on 32 vCPUs (AMD EPYC, Intel Xeon).", "RPBE single point of a slab, in VASP, 7 runs (12 to 30 atoms): 281 to 1,930 s each on 16 vCPUs (AMD EPYC).", "LDA single point of a slab, in VASP, 3 runs (33 to 60 atoms): 1,210 to 2,126 s each on 32 vCPUs (AMD EPYC).", "LDA single point of a slab, in VASP, 7 runs (12 to 30 atoms): 268 to 1,947 s each on 16 vCPUs (AMD EPYC)."]}